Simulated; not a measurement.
{"material": "amorphous SiO₂/largely crystalline HfO₂ with an oxide layer of 75% Ga and 25% Sm", "family": "dipole layers between amorphous silica and largely crystalline hafnia", "design": {"dopant": "Ga", "codopant": "Sm", "share": 25}, "added_cations_1e14_per_cm2": {"Ga": 5.44, "Sm": 1.81}, "method": "Learned potentials made this structure. NEP89 quenched the two films, and PET-MAD relaxed them, and then, with every mass set to 25 u, melted the middle of the stack at 5000 K, held it at 3200 K for 4.5 ps, cooled it to 1400 K in 9 ps and then to 100 K, and relaxed it. r²SCAN in our DFT code at 500 eV (PAW, Γ point, dipole correction) then relaxed it for up to 12 steps, towards 0.12 eV/Å. Atoms tagged 0 stayed where the potentials put them, and those tagged 2 moved as one body. The undoped stacks' and crystalline oxides' values were calculated beforehand in our DFT code, with the same PAW files. A threshold shift is the vacuum step of a blank, which is the same stack with a layer of HfO₂, less this stack's. The learned potential is poor for open 4f shells, so it melted Y in place of Sm, and only the DFT relaxation tells the two apart. There Sm is trivalent, with its 4f electrons held in the core, so their levels are left out of the gap.", "check_against_measurements": "This method missed its check: for six elements, differences between mean shifts were 0.32 V off, where 0.25 was allowed and predicting no change gives 0.44. That supports a large change's direction, and not its size. The other quantities are unchecked. No measured shift was compared for Ga. No measured shift was compared for Sm.", "limits": "There is no silicon channel, gate metal or fixed charge, and the layer was put at the interface by hand. The potentials have no explicit long-range electrostatics. PET-MAD's energies favour large dipoles more than r²SCAN's do, so it probably exaggerates differences between layers. The slab's free faces can set its gap. The melt's height is fixed by an assumed volume for each oxide, which the added thickness mostly repeats.", "note": "This is one small glass. Its step scatters from glass to glass by 0.6 to 1.2 V, depending on the layer, so only the mean of many is a prediction. A state's shares are as our DFT code divides it among the atoms, and another division would give other shares.", "caution": "Some of these results are doubtful; see the notes after them.", "zero_of_the_shifts": "The blank only adds HfO₂ to HfO₂, which should shift nothing, yet its vacuum step lies 0.26 ± 0.05 V from that of the stack with no layer, for an unknown cause. So the zero of these shifts is unsure by about that much, and those from the blank were mostly more negative than the measured ones. This layer's mean shift is negative from the blank and positive from the stack with no layer, so the calculation doesn't show which way it moves a threshold.", "threshold_shift_of_all_cells_V": {"mean": -0.118, "standard_error": 0.086, "cells": 127, "mean_from_the_stack_with_no_layer": 0.145}, "r2SCAN": {"vacuum_step_hafnia_less_silica_eV": -1.223, "slab_gap_eV": 4.061, "highest_filled_state_shares": {"O": 0.94, "Si": 0.0, "Hf": 0.04, "Ga": 0.02, "Sm": 0.0}, "lowest_empty_state_shares": {"O": 0.57, "Si": 0.04, "Hf": 0.15, "Ga": 0.21, "Sm": 0.03}, "threshold_shift_V": -0.48, "largest_force_left_eV_per_angstrom": 0.064, "dopants": {"Ga": {"effective_coordination_number": 4.1, "oxygen_bond_angstrom": 1.871, "share_of_its_oxygens_on_Si": 0.45, "share_of_its_oxygens_on_Hf": 0.55}, "Sm": {"effective_coordination_number": 5.13, "oxygen_bond_angstrom": 2.323, "share_of_its_oxygens_on_Si": 0.55, "share_of_its_oxygens_on_Hf": 0.45}}, "Si_O_Si_bridges": 40, "oxygens_on_one_Si": 16, "O_O_bonds": 0}, "structure_from_the_learned_potentials": {"cell_angstrom": [10.5, 10.5, 29.0], "elements": "O O O O O Si Si Si Si O Si Si O O O O O O O O Si Si O O Si Si O O O O Si O O Si Si O O Si O O Si Si Si Si O Si O O O O O O Si Si O O O Si O O O O O Si O O O O O Si O O Hf O Hf Hf Hf Hf O O O O O O O O O O O Hf O O O O O O O O O O O O O O Hf Hf Hf O O O O O Hf Hf Hf O O O O O Hf Hf Hf Hf Hf Hf O Hf O Hf Hf O O O O O Hf Hf O O Hf O O O O O O Ga O Sm O O O O O O Ga Ga O Ga Ga Ga O Sm", "tags": "01101001111001001110010101100011110000111111101110000111000000000011100122111121112121122122212112121221121221212121121212212222112211112122211211111111111111111111", "positions_angstrom": [[1.5, 6.109, 8.73], [0.653, 4.437, 11.621], [2.566, 6.642, 14.442], [9.453, 1.032, 5.403], [0.063, 7.452, 13.597], [4.208, 8.184, 6.408], [9.647, 2.476, 6.198], [9.044, 6.833, 13.544], [1.295, 7.546, 14.701], [3.5, 9.502, 10.554], [7.318, 4.224, 9.688], [3.072, 6.487, 8.596], [7.533, 4.379, 8.099], [10.088, 6.692, 10.371], [8.498, 3.562, 5.784], [2.8, 2.696, 7.722], [0.329, 1.965, 12.655], [4.509, 5.049, 12.11], [1.35, 7.222, 19.75], [9.347, 2.106, 7.761], [7.524, 4.675, 6.513], [9.826, 5.257, 11.188], [7.769, 8.031, 7.842], [5.491, 2.584, 12.42], [6.704, 9.218, 7.871], [0.402, 7.258, 9.044], [8.122, 8.008, 12.866], [3.265, 4.152, 5.638], [8.193, 6.123, 6.128], [9.105, 8.671, 5.602], [1.273, 3.336, 12.689], [9.83, 2.388, 15.14], [9.172, 0.321, 9.876], [6.54, 1.806, 11.472], [9.963, 10.041, 5.914], [0.976, 9.902, 5.395], [5.645, 8.907, 6.686], [2.952, 1.328, 8.586], [5.847, 0.404, 11.036], [2.824, 3.026, 12.232], [6.457, 10.286, 15.033], [5.041, 6.1, 10.984], [1.906, 9.865, 10.361], [4.261, 3.584, 12.787], [4.081, 8.835, 17.888], [2.338, 2.895, 6.165], [2.013, 0.962, 9.899], [3.763, 6.512, 10.06], [6.837, 2.74, 10.168], [3.351, 7.867, 7.761], [0.69, 3.065, 6.033], [9.98, 10.101, 7.536], [4.397, 5.188, 6.276], [4.889, 10.155, 9.972], [5.841, 9.075, 9.247], [1.032, 9.832, 11.748], [5.934, 4.643, 6.073], [2.359, 10.478, 6.01], [3.961, 5.355, 7.844], [3.424, 9.337, 5.588], [2.252, 0.192, 7.642], [2.692, 1.472, 5.415], [4.458, 0.77, 8.85], [8.807, 7.499, 6.735], [10.143, 7.243, 7.598], [4.354, 6.725, 5.661], [1.1, 8.681, 9.504], [8.81, 4.396, 10.305], [1.339, 3.877, 14.229], [9.003, 0.622, 8.318], [7.481, 0.161, 7.888], [0.499, 7.36, 16.112], [3.94, 5.183, 23.176], [5.09, 3.432, 23.601], [2.84, 5.054, 19.403], [5.539, 10.423, 18.191], [5.286, 7.105, 18.235], [8.185, 8.578, 19.458], [10.34, 3.442, 23.605], [6.644, 10.497, 19.974], [5.875, 9.714, 13.65], [9.275, 5.176, 17.764], [2.648, 3.44, 23.552], [4.265, 3.861, 14.376], [5.411, 5.184, 21.787], [7.465, 9.142, 15.608], [9.26, 6.826, 19.743], [5.41, 8.685, 21.785], [10.337, 10.441, 23.6], [7.988, 1.582, 19.542], [7.895, 10.44, 23.551], [7.937, 8.689, 21.593], [5.411, 1.687, 21.782], [9.764, 10.287, 13.76], [2.645, 10.437, 23.548], [8.597, 6.619, 15.081], [6.62, 8.71, 18.154], [2.689, 1.692, 21.593], [1.498, 9.404, 17.73], [2.688, 8.691, 21.588], [2.186, 1.114, 14.527], [5.087, 10.436, 23.598], [5.085, 6.934, 23.6], [1.615, 5.309, 17.899], [4.19, 5.718, 15.071], [1.276, 10.442, 22.075], [2.594, 8.785, 19.388], [7.938, 5.188, 21.596], [10.336, 6.938, 23.601], [4.237, 5.946, 16.992], [7.893, 6.942, 23.551], [9.441, 2.199, 18.276], [6.529, 3.436, 22.075], [0.347, 0.565, 18.321], [1.279, 3.442, 22.077], [1.448, 10.45, 19.987], [6.671, 6.903, 19.963], [7.94, 1.691, 21.594], [9.688, 0.168, 16.65], [7.897, 3.439, 23.552], [8.323, 2.13, 16.474], [3.938, 8.685, 23.174], [9.188, 8.689, 23.179], [7.915, 5.327, 19.4], [6.525, 6.936, 22.076], [9.191, 5.188, 23.18], [2.644, 6.941, 23.544], [3.943, 1.686, 23.176], [4.154, 3.613, 19.287], [9.371, 8.921, 15.887], [6.526, 10.437, 22.075], [0.16, 8.691, 21.789], [1.64, 3.345, 19.987], [7.237, 3.455, 19.884], [5.212, 0.067, 16.099], [6.927, 1.366, 17.801], [9.192, 1.691, 23.18], [0.168, 6.619, 18.1], [0.161, 1.694, 21.789], [2.689, 5.186, 21.591], [1.274, 6.94, 22.072], [6.843, 5.856, 17.714], [7.946, 1.345, 12.211], [0.159, 5.19, 21.787], [6.243, 5.338, 10.164], [1.702, 9.134, 14.664], [9.029, 5.55, 12.584], [8.01, 5.424, 16.348], [3.882, 6.884, 19.61], [9.112, 9.773, 11.663], [5.584, 7.438, 11.657], [9.225, 10.356, 19.475], [3.818, 0.652, 18.927], [5.704, 6.762, 14.52], [1.614, 1.645, 17.042], [9.23, 8.202, 17.7], [3.138, 2.162, 19.76], [1.199, 2.466, 15.4], [7.528, 3.78, 15.909], [1.124, 0.117, 13.436], [9.114, 1.574, 13.647], [6.208, 7.961, 13.257], [7.426, 1.12, 14.906], [2.87, 10.338, 16.233]]}, "structure_after_r2SCAN": {"cell_angstrom": [10.5, 10.5, 29.0], "elements": "O O O O O Si Si Si Si O Si Si O O O O O O O O Si Si O O Si Si O O O O Si O O Si Si O O Si O O Si Si Si Si O Si O O O O O O Si Si O O O Si O O O O O Si O O O O O Si O O Hf O Hf Hf Hf Hf O O O O O O O O O O O Hf O O O O O O O O O O O O O O Hf Hf Hf O O O O O Hf Hf Hf O O O O O Hf Hf Hf Hf Hf Hf O Hf O Hf Hf O O O O O Hf Hf O O Hf O O O O O O Ga O Sm O O O O O O Ga Ga O Ga Ga Ga O Sm", "tags": "01101001111001001110010101100011110000111111101110000111000000000011100122111121112121122122212112121221121221212121121212212222112211112122211211111111111111111111", "positions_angstrom": [[1.5, 6.109, 8.73], [0.617, 4.662, 11.509], [2.404, 6.955, 14.502], [9.453, 1.032, 5.403], [-0.035, 7.839, 13.522], [4.208, 8.184, 6.408], [9.647, 2.476, 6.198], [8.977, 7.118, 13.543], [1.198, 7.977, 14.641], [3.515, 9.555, 10.585], [7.247, 4.382, 9.69], [3.072, 6.487, 8.596], [7.533, 4.379, 8.099], [10.025, 6.845, 10.332], [8.498, 3.562, 5.784], [2.8, 2.696, 7.722], [0.301, 2.232, 12.56], [4.648, 5.186, 12.086], [1.227, 7.883, 19.744], [9.347, 2.106, 7.761], [7.524, 4.675, 6.513], [9.751, 5.453, 11.188], [7.769, 8.031, 7.842], [5.398, 2.679, 12.526], [6.704, 9.218, 7.871], [0.425, 7.303, 9.029], [7.968, 8.21, 12.855], [3.265, 4.152, 5.638], [8.193, 6.123, 6.128], [9.105, 8.671, 5.602], [1.249, 3.614, 12.601], [9.674, 2.86, 14.97], [9.19, 0.415, 9.871], [6.439, 1.967, 11.5], [9.963, 10.041, 5.914], [0.976, 9.902, 5.395], [5.645, 8.907, 6.686], [2.952, 1.328, 8.586], [5.826, 0.534, 11.027], [2.81, 3.304, 12.208], [6.342, 10.68, 14.958], [5.055, 6.28, 10.965], [1.927, 9.919, 10.374], [4.247, 3.805, 12.832], [3.957, 9.458, 17.889], [2.338, 2.895, 6.165], [2.017, 1.007, 9.894], [3.733, 6.578, 10.063], [6.656, 2.961, 10.224], [3.351, 7.867, 7.761], [0.69, 3.065, 6.033], [9.98, 10.101, 7.536], [4.397, 5.188, 6.276], [4.907, 10.197, 9.993], [5.864, 9.115, 9.268], [1.051, 9.993, 11.755], [5.934, 4.643, 6.073], [2.359, 10.478, 6.01], [3.961, 5.355, 7.844], [3.424, 9.337, 5.588], [2.252, 0.192, 7.642], [2.692, 1.472, 5.415], [4.458, 0.77, 8.85], [8.807, 7.499, 6.735], [10.143, 7.243, 7.598], [4.354, 6.725, 5.661], [1.132, 8.72, 9.523], [8.703, 4.554, 10.384], [1.245, 4.262, 14.093], [9.003, 0.622, 8.318], [7.481, 0.161, 7.888], [0.365, 7.957, 16.047], [3.811, 5.898, 23.122], [4.961, 4.147, 23.546], [2.737, 5.724, 19.33], [5.407, 11.083, 18.15], [5.166, 7.746, 18.206], [8.055, 9.252, 19.404], [10.211, 4.156, 23.55], [6.487, 11.214, 19.92], [5.721, 10.023, 13.624], [9.167, 5.815, 17.8], [2.519, 4.154, 23.497], [4.17, 4.188, 14.403], [5.282, 5.898, 21.732], [7.354, 9.533, 15.519], [9.138, 7.523, 19.74], [5.28, 9.4, 21.73], [10.208, 11.155, 23.545], [7.832, 2.285, 19.46], [7.766, 11.154, 23.496], [7.808, 9.404, 21.538], [5.282, 2.401, 21.727], [9.745, 10.627, 13.794], [2.516, 11.151, 23.493], [8.555, 6.997, 15.079], [6.494, 9.381, 18.106], [2.56, 2.406, 21.538], [1.316, 9.948, 17.728], [2.558, 9.405, 21.533], [2.049, 1.561, 14.458], [4.958, 11.15, 23.543], [4.956, 7.648, 23.545], [1.485, 6.002, 17.854], [4.032, 6.049, 15.153], [1.146, 11.156, 22.02], [2.466, 9.438, 19.367], [7.809, 5.902, 21.541], [10.207, 7.652, 23.546], [4.11, 6.463, 17.061], [7.764, 7.657, 23.496], [9.28, 2.806, 18.145], [6.4, 4.15, 22.02], [0.184, 1.168, 18.256], [1.15, 4.157, 22.022], [1.322, 11.155, 19.921], [6.539, 7.594, 19.907], [7.811, 2.406, 21.539], [9.541, 0.722, 16.578], [7.768, 4.154, 23.497], [8.183, 2.609, 16.346], [3.809, 9.399, 23.119], [9.059, 9.403, 23.124], [7.804, 6.015, 19.38], [6.396, 7.65, 22.021], [9.062, 5.902, 23.125], [2.515, 7.655, 23.489], [3.814, 2.4, 23.121], [4.023, 4.254, 19.243], [9.264, 9.467, 15.808], [6.397, 11.151, 22.02], [0.03, 9.405, 21.734], [1.5, 4.047, 19.925], [7.108, 4.148, 19.831], [5.148, 0.545, 16.04], [6.766, 2.018, 17.727], [9.063, 2.405, 23.125], [0.041, 7.296, 18.092], [0.032, 2.409, 21.734], [2.56, 5.9, 21.536], [1.145, 7.654, 22.017], [6.728, 6.495, 17.683], [7.892, 1.553, 12.157], [0.03, 5.904, 21.732], [6.254, 5.607, 10.066], [1.738, 9.515, 14.523], [9.041, 5.812, 12.615], [7.89, 5.925, 16.38], [3.768, 7.546, 19.591], [9.141, 9.853, 11.687], [5.505, 7.648, 11.656], [9.066, 11.036, 19.424], [3.66, 1.314, 18.833], [5.495, 7.128, 14.566], [1.449, 2.206, 16.965], [9.1, 8.839, 17.663], [2.972, 2.82, 19.69], [1.033, 2.911, 15.3], [7.414, 4.297, 15.89], [1.109, 0.48, 13.342], [9.057, 1.896, 13.538], [6.061, 8.253, 13.258], [7.313, 1.51, 14.814], [2.781, 10.83, 16.191]]}, "notes_on_the_results": {"known_limit": "Where our DFT code holds a lanthanide's 4f shell in the core, it uses pslibrary's PAW files with an added f projector. That projector was set by agreement with VASP, so a repeat in VASP isn't wholly independent. "}, "run_times": ["melt and quench of 2 cells with the learned potential PET-MAD, 64 runs (164 atoms): 2,119 to 5,181 s each on 4 vCPUs (AMD EPYC, Intel Xeon).", "r²SCAN relaxation in our DFT code, 128 runs (164 atoms): 123 to 855 s each on 16 vCPUs (AMD EPYC, Intel Xeon).", "HSE06 single point in our DFT code, 4 runs (164 atoms): 440 to 937 s each on 16 vCPUs (AMD EPYC, Intel Xeon)."]}